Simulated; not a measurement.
{"formula": "LaCo2Zn5", "space_group": "Immm", "property": "relaxed structure and formation energy", "method": {"name": "r²SCAN", "program": "dft", "known_error": "On magnetic metals in our tests, it missed measured formation enthalpies by 0.08 eV per atom and volumes by 2% on average. Its competing phases and elements may have used any of our builds. Put on one zero, their energies agreed within 0.13 meV per atom in nine of ten, but about one magnetic run in fifty ended in another state."}, "notes": ["A learned potential took the relaxation's first steps, and DFT finished it. No distortion of lower symmetry was looked for, except any that an order of spins or orbitals brings, so the crystal may be unstable against one.", "The hull is built from a list of measured and predicted phases of these elements, in the same method. Most of those were relaxed by a learned potential and then loosely by DFT, which in a few left the potential's cell as it was.", "In our tests the cohesive energies of 22 transition metals missed by 0.4 eV per atom on average, and a compound carries its elements' errors in proportion.", "The states at the Fermi level are averaged over about 0.1 eV.", "A label such as Zn1 counts that element's sites, in the structure's order.", "The formation energy is relative to double hcp La, ferromagnetic fcc Co (lower in r²SCAN than its usual form) and hcp Zn.", "Our list of phases has no other structure of this formula, so none was compared.", "r²SCAN puts the magnetic metals Cr, Fe and Co too low in energy beside many of their compounds, so one that has been made can seem unstable, most of all where that element is among its competing phases. In our tests, the formation energies of CoSb, Co₂P, Zr₂Co, HfCo₂, FeGe, FeSi and Cr₃Si lay about 0.1 to 0.2 eV per atom above measured ones, but those of Pt's alloys with Cr or Fe (CrPt₃, FePt, FePt₃ and Fe₃Pt) lay about as far below.", "r²SCAN can give a metal moments that are too large, or that the real one lacks, and can choose the wrong order."], "values": {"formation_energy_eV_per_atom": -0.103, "energy_above_hull_meV_per_atom": 158, "cohesive_energy_eV_per_atom": 2.7, "band_gap_eV": 0.0, "states_at_fermi_level_per_eV_per_atom": 0.47, "unenhanced_sommerfeld_coefficient_mJ_per_K2_per_mol_of_atoms": 1.11, "density_g_per_cm3": 7.3, "volume_Å3_per_atom": 16.59, "magnetic_order": "antiferromagnetic", "kind_of_order_is_decided_in_this_method": true, "net_moment_μB_per_formula_unit": 0.0, "dimensions_of_bonding": 3, "is_polar": false, "nearest_neighbours_Å": {"Co–Zn": 2.39, "La–Co": 3.02}, "neighbours": {"La": "4 Co at 3.02 Å, 14 Zn (8 at 3.37, 4 at 3.48 and 2 at 3.64 Å) and 2 La at 3.87 Å", "Co": "7 Zn (1 at 2.39, 2 at 2.46 and 4 at 2.51 Å) and 2 La at 3.02 Å", "Zn1": "2 Co at 2.39 Å (180° apart), 8 Zn at 2.78 Å and 2 La at 3.64 Å", "Zn2": "3 Co (1 at 2.46 and 2 at 2.51 Å), 6 Zn at 2.65 to 2.99 Å and 3 La (2 at 3.37 and 1 at 3.48 Å)"}, "shortest_distances_of_other_pairs_Å": {"Co–Co": 3.87}, "lowest_mixture_of_other_formulas": [{"formula": "LaZn4", "space_group": "Cmcm", "share_of_atoms": 0.438, "formation_energy_eV_per_atom": -0.372, "structure_is_from": "the Materials Project"}, {"formula": "La3Zn22", "space_group": "I4_1/amd", "share_of_atoms": 0.312, "formation_energy_eV_per_atom": -0.314, "structure_is_from": "the Materials Project"}, {"formula": "Co", "share_of_atoms": 0.25}], "energy_above_that_mixture_meV_per_atom": 158}, "structure": {"cell": {"a": 3.872, "b": 7.279, "c": 9.419}, "sites": [["La", "2a", 0, 0, 0], ["Co", "4j", 0.5, 0, 0.246], ["Zn", "2d", 0.5, 0, 0.5], ["Zn", "8l", 0, 0.1821, 0.3413]], "relaxed_in": "r²SCAN", "before_relaxation": {"source": "a calculated one from the Alexandria database", "space_group": "Immm", "cell": {"a": 3.947, "b": 7.336, "c": 9.138}, "sites": [["La", "2a", 0, 0, 0], ["Co", "4j", 0.5, 0, 0.2378], ["Zn", "2d", 0.5, 0, 0.5], ["Zn", "8l", 0, 0.1811, 0.3384]]}}, "run_times": {"relaxation_and_ground_state": ["The learned potential PET-OMat, first guess at the structure, which DFT may not use (8 atoms): 7 s on 4 vCPUs (Intel Xeon).", "r²SCAN single point, 4 runs (8 atoms): from 8 s (360 k-points, light settings) to 18 s (360 k-points, spin-polarised, light settings) on 4 vCPUs, summing to 54 s.", "r²SCAN single point, 10 runs (spin-polarised): from 10 s to 39 s (both of those: 16 atoms, 180 k-points, light settings) on 16 vCPUs, summing to 3.1 min.", "r²SCAN relaxation, 3 runs (spin-polarised): from 13 s (8 atoms, 288 k-points, 6 steps) to 32 s (16 atoms, 160 k-points, 6 steps) on 16 vCPUs (AMD EPYC), summing to 62 s.", "r²SCAN single point with band energies (8 atoms, 800 k-points, bands at 286 k-points, spin-polarised): 41 s on 16 vCPUs (Intel Xeon).", "Together these used 81 vCPU-minutes."]}}